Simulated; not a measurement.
{"formula": "K2AgU2Se6", "space_group": "C2/m", "property": "Bader charges", "method": {"name": "r²SCAN+rVV10, with Bader's analysis of the density", "program": "our DFT code", "known_error": "In our tests on over 100 crystals, our DFT code's and VASP's mean charges of an element differed by 0.01 e in the median, and by about 0.3 e at most, in perchlorates, where our DFT code's match a calculation with all the electrons."}, "notes": ["A Bader charge is not an oxidation state: in a salt it's usually smaller, and in an alloy it also counts how the atoms share the space.", "Our own script averages the atoms' charges, and gives any maximum of the density on a bond between two like atoms of a non-metal or metalloid to those atoms.", "The values leave out spin–orbit coupling.", "The remaining notes are on the crystal's structure and ground state.", "A partly filled 5f shell has several states in r²SCAN, and a calculation can end in one that is up to 0.1 eV per atom above the lowest, with another gap and another ranking of the magnetic orders.", "The ground state's moments on uranium are the spins alone, without the orbital moments that spin–orbit coupling brings. The real moments on uranium, and their order, may be quite different, or they may vanish.", "r²SCAN puts the filled 5f levels of uranium too high and the empty ones too low, so the real gap may be much wider than r²SCAN's.", "The ground state's two gaps alone don't show whether spin–orbit coupling has inverted the bands.", "With spin–orbit coupling a gap in r²SCAN+rVV10 is usually too narrow, unless the bands are inverted, so it needn't be nearer the real one than the gap without.", "r²SCAN+rVV10 can choose the wrong magnetic order, or give one to a crystal that really has none."], "caution": "The crystal's structure or ground state is in some doubt; see the notes after the results.", "structure": {"cell": {"a": 7.062, "b": 12.396, "c": 7.958, "beta": 105.92}, "sites": [["K", "4g", 0, 0.1569, 0], ["Ag", "2c", 0, 0, 0.5], ["U", "4h", 0, 0.335, 0.5], ["Se", "4i", 0.286, 0, 0.2961], ["Se", "8j", 0.24, 0.1759, 0.7054]], "relaxed_in": "r²SCAN+rVV10", "starting_structure": "a calculated one from the Alexandria database"}, "values": {"mean_charges_e": {"K": 0.81, "Ag": 0.42, "U": 2.0, "Se": -1.01}, "mean_basin_volumes_Å3": {"K": 22.0, "Ag": 21.2, "U": 20.1, "Se": 37.0}}, "ground_state": {"method": "r²SCAN+rVV10", "program": "our DFT code", "energy_above_hull_meV_per_atom": 50, "magnetic_order": "ferromagnetic", "kind_of_order_is_decided_in_this_method": false}, "notes_on_the_results": {"notes": ["The basins leave out 2% of the cell, where the density is under 0.001 electrons per bohr³.", "The remaining notes are on the crystal's structure and ground state.", "The magnetic order is undecided, since an order that lay near or below parallel spins in rougher runs has no final run on this structure."]}, "run_times": {"this_property": ["Our DFT code, r²SCAN+rVV10 single point with Bader charges (22 atoms, 144 k-points, spin-polarised): 3.4 min on 16 vCPUs (AMD EPYC)."]}}